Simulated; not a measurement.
{"formula": "GeSi7O16", "space_group": "P3_121", "property": "core-level shift in X-ray photoemission", "of": {"line": "O 1s", "reference": "IrO₂, in space group 136"}, "method": {"name": "r²SCAN without spin–orbit coupling, with a core electron taken out of one atom in a supercell of 72 atoms, and the valence electrons relaxed (ΔSCF). Our own script subtracts the reference crystal's result", "program": "VASP 6.6.1, with our DFT code and pydefect 0.10.1 for a charged supercell's images", "known_error": "In our tests on 16 lines of oxides with a gap, 11 shifts were 0.4 to 1.5 eV above the measured ones, by 1.1 on average, and the others, which were Ti's and those of the narrow-gap Bi₂O₂Se, were up to 0.8 below them."}, "notes": ["The hole leaves the supercell charged. The screening part includes a correction of +0.86 eV for its periodic images, with the electrons' permittivity of 2.4 to 2.5 that our DFT code gives in r²SCAN.", "Counted from the valence band's top, as the known error's measurements of such crystals are too, a shift tells as much of that top as of the atom's charge. Counted from the Fermi level, as most spectra are, the line would lie higher by up to that top's real distance from the conduction band. The top is r²SCAN's, whose error differs between kinds of state, so a small shift between two crystals with unlike tops may be the functional's.", "The sites of O are numbered as the structure lists them, and a value without a site is the mean over its atoms.", "A positive shift is a higher binding energy than the reference's. The initial-state part is from the level's depth in the ground state, and the screening part is positive where the hole is screened less well than in the reference. Satellites, vibrations and surfaces are left out.", "The level's depth is from the crystal's own cell, and the screening part from two runs of the supercell with the same settings, with the hole and without. There the hole's atom is a species of its own, and the others may have softer PAW files.", "The reference was calculated at its measured structure.", "The remaining notes are on the crystal's structure and ground state.", "The gap in r²SCAN is typically 20 to 30% too narrow, by our tests."], "structure": {"cell": {"a": 9.863, "c": 10.869}, "sites": [["Ge", "3a", 0.2342, 0, "1/3"], ["Si", "3a", 0.7353, 0, "1/3"], ["Si", "3b", 0.236, 0, "5/6"], ["Si", "3b", 0.7286, 0, "5/6"], ["Si", "6c", 0.2319, 0.5015, 0.3364], ["Si", "6c", 0.2345, 0.501, 0.8372], ["O", "6c", 0.0569, 0.8515, 0.28], ["O", "6c", 0.0657, 0.3689, 0.7857], ["O", "6c", 0.0721, 0.3667, 0.2747], ["O", "6c", 0.0735, 0.8663, 0.7739], ["O", "6c", 0.1336, 0.7057, 0.6092], ["O", "6c", 0.1417, 0.7081, 0.1136], ["O", "6c", 0.2057, 0.6379, 0.3937], ["O", "6c", 0.2106, 0.6373, 0.8961]], "relaxed_in": "r²SCAN", "starting_structure": "an ordered model of a disordered alloy, made by putting other elements into a structure from the Materials Project or the Crystallography Open Database and relaxing it with the learned potential PET-OMat"}, "values": {"binding_energy_from_the_valence_band_top_eV": 529.38, "binding_energy_shift_eV": -0.62, "initial_state_part_eV": -3.9, "screening_part_eV": 3.28, "binding_energy_from_the_valence_band_top_by_site_eV": {"O1": 529.26, "O2": 529.25, "O3": 529.43, "O4": 529.42, "O5": 529.39, "O6": 529.46, "O7": 529.45, "O8": 529.39}, "binding_energy_shift_by_site_eV": {"O1": -0.74, "O2": -0.75, "O3": -0.57, "O4": -0.58, "O5": -0.61, "O6": -0.54, "O7": -0.55, "O8": -0.61}, "initial_state_part_by_site_eV": {"O1": -3.77, "O2": -3.78, "O3": -3.94, "O4": -3.95, "O5": -3.99, "O6": -3.88, "O7": -3.92, "O8": -4.0}, "screening_part_by_site_eV": {"O1": 3.03, "O2": 3.03, "O3": 3.37, "O4": 3.37, "O5": 3.38, "O6": 3.34, "O7": 3.37, "O8": 3.39}, "counted_from": "the valence band's top", "reference_counted_from": "the Fermi level"}, "ground_state": {"method": "r²SCAN", "program": "our DFT code", "energy_above_hull_meV_per_atom": 13, "magnetic_order": "none"}, "run_times": {"this_property": ["Our DFT code, r²SCAN DFPT permittivity and Born charges with their ground state (72 atoms, 18 k-points, further k-points of its own for the field's response): 1.7 min on 16 vCPUs (AMD EPYC).", "pydefect, image-charge correction: 2 s on 4 vCPUs (Intel Xeon).", "Its runs, timed or not, include those on its reference."]}}